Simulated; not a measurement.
{"reaction": "[Ga(H₂O)₆]³⁺ + C₃H₃N₂⁻ ⇌ [Ga(C₃H₄N₂)(OH)(H₂O)₄]²⁺ + H₂O", "what": "Binding of C₃H₃N₂⁻, to give Ga(III) with 1 × imidazole, at a net charge of +2", "ligand": {"name": "imidazole", "as_a_neutral_molecule": "C₃H₄N₂", "SMILES_without_its_movable_protons,_and_with_its_donors_numbered": "c1c[n-:1]c[n:2]1"}, "about": "An equilibrium in water at 25 °C and infinite dilution, of the sort that decides what wet etches, cleans and polishes dissolve and keep in solution. A complex here has one central atom, and is given in its lowest form found, with whatever number of bound waters that has. Ions and ligands are crossed to fill series, so many of these species would really precipitate, polymerise or react further, or form too slowly to be seen, and none of that is considered.", "series": ["Binding of C₃H₃N₂⁻, to give M(III) with 1 × imidazole, at a net charge of +2", "Binding of L, with a charge of −1, to give Ga(III) with 1 × L, at a net charge of +2", "Binding of C₃H₃N₂⁻, to give Ga(III) with n × imidazole, at a net charge of +3 − n"], "method": {"solvent": "There are two models of the water, both inside a continuum. The fuller one gives each solute 12 explicit outer waters, beyond any that are bound to its centre. The other has no outer waters. The continuum has no hydrogen bonds, and hydrates small or highly charged ions too weakly, so without outer waters a reaction that neutralises charge is often too favourable by many powers of ten.", "structures": "The learned potential OrbMol-v2, with a cheap continuum and corrections from DFT, searched the number of bound waters, the donors, the protons' places, the shape and the conformation. The lowest forms were then relaxed in B3LYP-D4 by PySCF, in C-PCM water with SMD's radii, with def2-SVP on H to F, def2-TZVP on heavier atoms (less the main groups' f functions), and diffuse functions on N, chalcogens and halogens. They were ranked by their free energy in ωB97M-V, the main method, less 8 kJ/mol for each bound water, which is our estimate of its gain from outer waters. The lowest was given outer waters, as were any close second and any likely form with one or two more bound waters, which may last only among outer ones. The lowest of those was then taken, by that method and the potential's vibrations, or by DFT's own where those were in doubt. It's used in every method. The model with no outer waters uses the form from which that cluster was begun, which needn't be its own lowest. Except under its clusters, a species is described below as it is with no outer waters.", "outer_waters": "The learned potential searched about 250 arrangements of the outer waters on that form, and B3LYP-D4 relaxed the whole of the likeliest cluster in which the solute keeps its protons and ligands. Its vibrations are from one-sided differences of DFT's forces, less the potential's estimate of their anharmonic error. A solute X has the chemical potential of X(H₂O)₁₂, less that of (H₂O)₁₂ at a twelfth of the liquid's concentration. One minimum so stands for the liquid's many arrangements. Bound waters may come off as it relaxes, which leaves more than 12 outer ones, and those further ones are subtracted at water's own chemical potential. The solute's conformation isn't searched again among the waters, so it may keep an inner hydrogen bond that they would really open. A free ligand, or an ion with only water's ligands, usually has the mean of two or three independent searches. Any CCSD(T) value with outer waters is ωB97M-V's, plus what CCSD(T) changes in the reaction without them, in which each proton is for this counted as H₃O⁺ less H₂O. There is none if a species has another form among the waters.", "free_energies": "All methods share the terms for nuclear motion: a rigid rotor with B3LYP-D4's unscaled harmonic vibrations, from differences of its forces, with Grimme's free-rotor entropy for modes under about 100 cm⁻¹. Small imaginary wavenumbers, which waters' nearly free turns often give, count as real. The terms include the spin's multiplicity and the symmetry number, which for a complex and its clusters is that of its donors on the nearest ideal polyhedron, halved if it's chiral and its ligand isn't. A linear complex has the whole molecule's, if that is larger. Other forms, conformers and orbital degeneracy aren't counted. Solutes are at 1 mol/L, and water is the pure liquid.", "energies": "Final energies are single points by PySCF, in the def2-TZVPD basis with density fitting, in SMD's continuum of water at 25 °C, with SMD18's radii for Br and I and at least 2 Å for each metal. Elements past Kr have def2's scalar-relativistic core potentials, and there is no other relativity, no spin–orbit coupling and no counterpoise correction. The second continuum is C-PCM, with 1.2 times the van der Waals radii (1.32 Å for H, and at least 2.4 Å for metals) and no surface tensions. The values in a vacuum are on the same structures. There most ions with two or more negative charges don't bind their last electrons, which only the basis holds in. CCSD(T) is a composite estimate of its basis limit in a vacuum, with ωB97M-V's solvation energy added: Hartree–Fock in quadruple zeta, MP2's correlation extrapolated from triple and quadruple zeta (both by PySCF), and Psi4's DLPNO-CCSD(T) less its local MP2 in triple zeta, with its normal cut-offs, but for a tight one on pairs and looser ones on triples. The bases are jun-cc-pV(n+d)Z for H, B to F and Al to Cl, cc-pwCVnZ for the d block, and aug-cc-pwCVnZ less its highest diffuse shell for the heavier p block, with core potentials from Cu on. The d block's outer cores and the heavier p block's d shells are correlated, and other cores are frozen. On 14 small reactions of ours, the local approximation was 0.014 eV (0.6% of their mean size) from canonical CCSD(T) on average, and at most 0.04 eV (3%), and bound every complex a little too weakly.", "water": "With outer waters, a water molecule's chemical potential is the step from (H₂O)₁₂ to (H₂O)₁₃, by the means of about 16 searches of each. Without them, it's that of one molecule in the continuum, at 55.34 mol/L.", "properties": "Charges, spins and Wiberg's bond orders are of ωB97M-V's orbitals in SMD, in intrinsic atomic orbitals that are built on the free atoms' Hartree–Fock orbitals. The frontier levels are that calculation's too, where the lowest empty one is often a diffuse state, and the dipole is about the centre of mass.", "tests": "Of 464 species that were searched again with twice the starts, 13 came out over 14 kJ/mol lower with outer waters, which is 2.5 powers of ten in a constant, and 13 as much higher. The largest fall was 25 kJ/mol. Of 925 searches of outer waters on ions that had several, 1 ended over 25 kJ/mol above their middle one, or the lower of two. Such a stray is left out, but wouldn't be noticed in a complex with a ligand, which nearly always has only one. In 189 reactions with no outer waters, ωB97M-V/def2-QZVPPD was 2.9 kJ/mol from the main method on average (4.2% of their free energies' mean size). In 189 reactions with no outer waters, ωB97M-V by Psi4 was 0.9 kJ/mol from the main method on average (1.3% of their free energies' mean size).", "runs": "The runs below include those on rival forms, whose warnings needn't apply to the forms that are used."}, "results": [{"model": "with 12 outer waters", "equation": "[Ga(H₂O)₆]³⁺ + C₃H₃N₂⁻ ⇌ [Ga(C₃H₄N₂)(OH)(H₂O)₄]²⁺ + H₂O", "known_error": "Against 553 binding constants that were measured, or follow from measured constants, ωB97M-V's values with 12 outer waters were 2.5 powers of ten off on average (50% of their mean size), with a mean error of +1.8. The other methods' average misses were: PBE0-D3(BJ) 3.3, r²SCAN-D4 2.9, CCSD(T) 2.5 (on 131). Between like-charged cases that differ only in the ion or the ligand, the 2741 changes were off by 67% of their measured mean size, and 92% of the 1754 of a power of ten or more had the right sign. Within one oxidation state, the 2708 changes were off by 67% of their measured mean size, and 92% of the 1736 of a power of ten or more had the right sign. The check of ωB97M-V, whose marks were 2 powers of ten, 50% and 85%, was missed. For the 270 with a ligand that we class, like this one, as binding by one donor, the mean error was +0.3, with a standard deviation of 1.9. For the 51 with this case's charges, the mean error was +0.3, with a standard deviation of 2.1. For the 7 with this ion, the mean error was +3.3, with a standard deviation of 3.2. For the 24 with this ligand, the mean error was +1.0, with a standard deviation of 1.2.", "scatter": "Independent searches of one solute's outer waters scatter by about 6 kJ/mol, which here is a standard deviation of about 1.3 in the value.", "log₁₀ K of binding": {"ωB97M-V": 18.0, "PBE0-D3(BJ)": 17.4, "r²SCAN-D4": 17.0, "CCSD(T)": 18.7}, "agreement": "The 4 methods agree in sign, and span 1.7, or 9% of ωB97M-V's value. They share the structures and the model of the water, whose errors aren't in that spread."}, {"model": "with no outer waters", "equation": "[Ga(H₂O)₆]³⁺ + C₃H₃N₂⁻ ⇌ [Ga(C₃H₄N₂)(OH)(H₂O)₄]²⁺ + H₂O", "known_error": "Against 553 binding constants that were measured, or follow from measured constants, ωB97M-V's values with no outer waters were 9.3 powers of ten off on average (185% of their mean size), with a mean error of +9.3. The other methods' average misses were: PBE0-D3(BJ) 10.0, r²SCAN-D4 10.1, LC-ωPBE-D3(BJ) 10.4, CCSD(T) 9.1 (on 188). Between like-charged cases that differ only in the ion or the ligand, the 2741 changes were off by 121% of their measured mean size, and 93% of the 1754 of a power of ten or more had the right sign. Within one oxidation state, the 2708 changes were off by 120% of their measured mean size, and 93% of the 1736 of a power of ten or more had the right sign. The check of ωB97M-V, whose marks were 2 powers of ten, 50% and 85%, was missed. For the 270 with a ligand that we class, like this one, as binding by one donor, the mean error was +6.9, with a standard deviation of 5.1. For the 51 with this case's charges, the mean error was +10.5, with a standard deviation of 5.4. For the 7 with this ion, the mean error was +16.2, with a standard deviation of 8.6. For the 24 with this ligand, the mean error was +1.2, with a standard deviation of 1.1.", "log₁₀ K of binding": {"ωB97M-V": 27.0, "PBE0-D3(BJ)": 27.7, "r²SCAN-D4": 27.1, "LC-ωPBE-D3(BJ)": 29.1, "CCSD(T)": 27.6}, "agreement": "The 5 methods agree in sign, and span 2.1, or 8% of ωB97M-V's value. They share the structures and the model of the water, whose errors aren't in that spread.", "in_another_continuum": {"ωB97M-V in C-PCM": 37.8}}], "free_energy's_parts_kJ_per_mol": {"ωB97M-V energy in a vacuum": -1549.1, "ωB97M-V SMD solvation": 1384.9, "B3LYP-D4 nuclear motion, with spin and symmetry": 10.4, "total with no outer waters": -153.8, "ωB97M-V change to the model with outer waters": 50.9, "total with 12 outer waters": -103.0}, "species": [{"species": "[Ga(H₂O)₆]³⁺", "spin": "singlet", "coordination_number": 6, "shape": "octahedral", "bonds_to_the_centre": [{"donor": "H₂O", "B3LYP-D4_lengths_Å": [1.991, 1.992, 1.993, 1.997, 1.997, 1.997], "ωB97M-V_bond_orders": [0.4, 0.4, 0.4, 0.41, 0.41, 0.41]}], "ωB97M-V_charges_e": {"Ga": 1.45, "H₂O, on average": 0.26}, "most_positive_proton": {"on": "O", "ωB97M-V_charge_e": 0.459, "B3LYP-D4_bond_length_Å": 0.974}, "ωB97M-V_levels_eV": {"highest filled": -13.334, "lowest empty": 0.024}, "ωB97M-V_dipole_D": 5.44, "ωB97M-V_SMD_solvation_energy_kJ_per_mol": -2002.0, "CCSD_T1_diagnostic": 0.0099, "B3LYP-D4_zero_point_energy_kJ_per_mol": 399.4, "symmetry_number": 24, "searched": {"relaxations by the learned potential": 264, "constitutions ranked by DFT": 7, "forms that DFT began to relax": 4}, "its_clusters_with_outer_waters": [{"hydrogen_bonds_given_to_the_outer_waters": 12, "hydrogen_bonds_taken_from_them": 1, "ωB97M-V_charge_on_them_e": 1.03, "B3LYP-D4_bonds_to_the_centre_Å": {"H₂O": [1.981, 1.985, 1.989, 1.994, 2.031, 2.034]}, "ωB97M-V_chemical_potential_less_that_with_no_outer_waters_kJ_per_mol": -91.6}, {"hydrogen_bonds_given_to_the_outer_waters": 12, "hydrogen_bonds_taken_from_them": 2, "ωB97M-V_charge_on_them_e": 1.04, "B3LYP-D4_bonds_to_the_centre_Å": {"H₂O": [1.981, 1.982, 1.991, 1.997, 2.013, 2.026]}, "ωB97M-V_chemical_potential_less_that_with_no_outer_waters_kJ_per_mol": -92.7}, {"hydrogen_bonds_given_to_the_outer_waters": 12, "hydrogen_bonds_taken_from_them": 1, "ωB97M-V_charge_on_them_e": 1.04, "B3LYP-D4_bonds_to_the_centre_Å": {"H₂O": [1.988, 1.988, 1.991, 1.993, 2.008, 2.031]}, "ωB97M-V_chemical_potential_less_that_with_no_outer_waters_kJ_per_mol": -103.5}]}, {"species": "C₃H₃N₂⁻", "spin": "singlet", "ωB97M-V_most_negative_donor's_charge_e": -0.58, "ωB97M-V_levels_eV": {"highest filled": -7.769, "lowest empty": 1.489}, "ωB97M-V_dipole_D": 1.73, "ωB97M-V_SMD_solvation_energy_kJ_per_mol": -265.9, "CCSD_T1_diagnostic": 0.0125, "B3LYP-D4_zero_point_energy_kJ_per_mol": 152.1, "symmetry_number": 2, "searched": {"relaxations by the learned potential": 132, "constitutions ranked by DFT": 1, "forms that DFT began to relax": 1}, "its_clusters_with_outer_waters": [{"hydrogen_bonds_given_to_the_outer_waters": 0, "hydrogen_bonds_taken_from_them": 4, "ωB97M-V_charge_on_them_e": -0.36, "ωB97M-V_chemical_potential_less_that_with_no_outer_waters_kJ_per_mol": 6.2}, {"hydrogen_bonds_given_to_the_outer_waters": 0, "hydrogen_bonds_taken_from_them": 4, "ωB97M-V_charge_on_them_e": -0.37, "ωB97M-V_chemical_potential_less_that_with_no_outer_waters_kJ_per_mol": -1.5}, {"hydrogen_bonds_given_to_the_outer_waters": 0, "hydrogen_bonds_taken_from_them": 4, "ωB97M-V_charge_on_them_e": -0.36, "ωB97M-V_chemical_potential_less_that_with_no_outer_waters_kJ_per_mol": -8.1}]}, {"species": "[Ga(C₃H₄N₂)(OH)(H₂O)₄]²⁺", "spin": "singlet", "coordination_number": 6, "shape": "octahedral", "opposite_each_other": ["H₂O and H₂O", "H₂O and H₂O", "OH and ring N of C₃H₄N₂"], "bonds_to_the_centre": [{"donor": "ring N of C₃H₄N₂", "B3LYP-D4_lengths_Å": [1.997], "ωB97M-V_bond_orders": [0.49]}, {"donor": "OH", "B3LYP-D4_lengths_Å": [1.857], "ωB97M-V_bond_orders": [0.67]}, {"donor": "H₂O", "B3LYP-D4_lengths_Å": [2.075, 2.079, 2.086, 2.087], "ωB97M-V_bond_orders": [0.34, 0.34, 0.34, 0.34]}], "ωB97M-V_charges_e": {"Ga": 1.32, "C₃H₄N₂": 0.36, "H₂O, on average": 0.22, "OH": -0.55}, "the_ligands'_movable_protons_are_on": {"ring N": 1}, "most_positive_proton": {"on": "O", "ωB97M-V_charge_e": 0.446, "B3LYP-D4_bond_length_Å": 0.973}, "ωB97M-V_levels_eV": {"highest filled": -9.648, "lowest empty": 0.337}, "ωB97M-V_dipole_D": 3.81, "ωB97M-V_SMD_solvation_energy_kJ_per_mol": -852.2, "CCSD_T1_diagnostic": 0.0118, "B3LYP-D4_zero_point_energy_kJ_per_mol": 490.2, "symmetry_number": 4, "searched": {"relaxations by the learned potential": 528, "constitutions ranked by DFT": 22, "forms that DFT began to relax": 9}, "other_forms": [{"form": "[Ga(C₃H₄N₂)(OH)(H₂O)₃]²⁺", "spin": "singlet", "shape": "trigonal bipyramidal", "donors": {"ring N of C₃H₄N₂": 1, "H₂O": 3, "OH": 1}, "the_ligands'_movable_protons_are_on": {"ring N": 1}, "free_energy_above_it_with_no_outer_waters_kJ_per_mol": {"ωB97M-V": 12.1, "PBE0-D3(BJ)": 7.5, "r²SCAN-D4": 15.1, "LC-ωPBE-D3(BJ)": 5.7}}], "B3LYP-D4_harmonic_wavenumbers_cm⁻¹": "42 64 72 96 105 125 130 140 143 156 174 177 201 205 207 236 239 253 290 336 346 350 410 441 478 483 589 626 636 651 664 671 688 700 764 848 874 897 932 971 1080 1107 1142 1212 1288 1371 1465 1551 1574 1580 1588 1590 1598 3284 3299 3303 3588 3724 3726 3727 3730 3800 3800 3800 3805 3819", "B3LYP-D4_atoms_Å": "Ga 0.000 0.000 0.000; C -2.982 -2.758 0.992; C -1.809 -2.101 1.246; N -1.554 -1.240 0.188; C -2.554 -1.376 -0.684; N -3.426 -2.282 -0.222; H -3.528 -3.508 1.557; H -1.138 -2.182 2.095; H -2.661 -0.843 -1.625; O -0.083 -0.292 -2.063; O 1.260 -1.660 0.101; O 0.013 0.224 2.063; O 1.449 1.160 -0.056; O -1.341 1.566 -0.272; H -4.279 -2.568 -0.702; H 0.570 -0.931 -2.398; H 0.033 0.515 -2.594; H 0.982 -2.464 0.572; H 2.153 -1.448 0.425; H -0.818 0.490 2.493; H 0.685 0.866 2.351; H 1.889 1.139 -0.917; H -2.176 1.552 0.227; H -0.937 2.435 -0.107", "its_clusters_with_outer_waters": [{"hydrogen_bonds_given_to_the_outer_waters": 10, "hydrogen_bonds_taken_from_them": 2, "ωB97M-V_charge_on_them_e": 0.58, "B3LYP-D4_bonds_to_the_centre_Å": {"ring N of C₃H₄N₂": [2.024], "OH": [1.922], "H₂O": [2.011, 2.042, 2.05, 2.05]}, "ωB97M-V_chemical_potential_less_that_with_no_outer_waters_kJ_per_mol": -55.2}], "the_first_cluster's_B3LYP-D4_atoms_Å": "Ga 0.000 0.000 0.000; C -2.336 -2.927 1.921; C -1.214 -2.147 1.818; N -1.339 -1.347 0.698; C -2.513 -1.640 0.139; N -3.136 -2.588 0.852; H -2.629 -3.679 2.648; H -0.336 -2.107 2.455; H -2.920 -1.185 -0.760; O -0.492 -0.528 -1.918; O 1.425 -1.419 -0.025; O 0.441 0.419 1.957; O 1.242 1.347 -0.580; O -1.540 1.337 -0.103; H -4.074 -2.977 0.638; H 0.267 -0.931 -2.420; H -0.801 0.243 -2.473; H 1.234 -2.393 0.104; H 2.336 -1.196 0.291; H -0.286 0.656 2.606; H 1.197 1.037 2.076; H 1.878 0.985 -1.225; H -2.231 1.426 0.609; H -1.303 2.226 -0.452; O -3.421 1.496 1.775; H -3.827 2.373 1.854; H -4.173 0.859 1.655; O -1.209 1.574 -3.435; H -2.168 1.666 -3.536; H -0.936 2.324 -2.858; O 0.931 -4.006 0.102; H -0.006 -4.147 0.308; H 1.023 -4.182 -0.870; O -1.535 0.885 3.643; H -2.284 1.132 3.047; H -1.415 1.642 4.235; O 2.745 1.807 1.514; H 3.051 2.715 1.657; H 2.234 1.798 0.647; O -5.710 -3.625 0.312; H -6.416 -3.080 0.694; H -5.935 -3.688 -0.630; O 1.405 -4.242 -2.563; H 1.495 -3.299 -2.840; H 0.682 -4.595 -3.105; O 1.610 -1.568 -3.240; H 2.349 -1.021 -2.869; H 1.607 -1.395 -4.194; O -0.268 3.280 -1.499; H 0.036 4.189 -1.369; H 0.462 2.665 -1.184; O 3.882 -0.501 0.601; H 4.570 -0.953 1.113; H 3.682 0.345 1.069; O -5.462 -0.276 1.503; H -5.459 -0.732 0.646; H -6.327 0.161 1.545; O 3.419 0.077 -2.069; H 4.150 0.487 -2.555; H 3.780 -0.169 -1.187"}], "run_times": ["a search by a learned potential (OrbMol-v2, with a cheap continuum), with single points by B3LYP-D4 in C-PCM water in PySCF, 4 runs (3 to 24 atoms): 18 to 452 s each on 8 vCPUs (AMD EPYC).", "relaxation of the likeliest forms by B3LYP-D4 in C-PCM water, in PySCF, 2 runs (19 to 24 atoms): 287 to 884 s each on 8 vCPUs (AMD EPYC).", "a search by a learned potential (OrbMol-v2, with a cheap continuum), with single points and forces by B3LYP-D4 in C-PCM water in PySCF, 3 runs (22 to 24 atoms): 124 to 526 s each on 8 vCPUs (AMD EPYC, Intel Xeon).", "relaxation of the likeliest forms by B3LYP-D4 in C-PCM water, in PySCF, 2 runs (3 to 8 atoms): 17 to 31 s each on 4 vCPUs (AMD EPYC).", "vibrations by B3LYP-D4 in C-PCM water, in PySCF, 2 runs (3 to 8 atoms): 5 to 59 s each on 4 vCPUs (AMD EPYC).", "def2-TZVPD single points in PySCF, in four functionals in SMD water, and in ωB97M-V also in C-PCM and a vacuum, 9 runs (3 to 24 atoms): 11 to 792 s each on 4 vCPUs (AMD EPYC, Intel Xeon).", "vibrations by B3LYP-D4 in C-PCM water, in PySCF, 3 runs (19 to 24 atoms): 291 to 622 s each on 16 vCPUs (AMD EPYC, Intel Xeon).", "a search of outer waters by a learned potential (OrbMol-v2, with a cheap continuum), 7 runs (44 to 60 atoms): 441 to 1,220 s each on 32 vCPUs (AMD EPYC, Intel Xeon).", "relaxation with outer waters by B3LYP-D4 in C-PCM water, in PySCF, 7 runs (44 to 60 atoms): 346 to 1,109 s each on 16 vCPUs (AMD EPYC, Intel Xeon).", "vibrations with outer waters by B3LYP-D4 in C-PCM water, in PySCF, 12 runs (44 to 60 atoms): 1,259 to 2,632 s each on 32 vCPUs (AMD EPYC, Intel Xeon).", "def2-TZVPD single points in PySCF, in three functionals in SMD water, 6 runs (44 to 55 atoms): 520 to 1,044 s each on 16 vCPUs (AMD EPYC).", "def2-TZVPD single points in PySCF, in three functionals in SMD water (60 atoms): 963 s on 32 vCPUs (AMD EPYC)."]}